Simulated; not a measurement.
{"formula": "ScZrNiSi2", "space_group": "C2/m", "property": "orbital make-up of the electronic states", "method": {"name": "r²SCAN, with Löwdin's projections of the states", "program": "our DFT code", "known_error": "In our tests on 61 crystals, our DFT code and VASP agreed within 0.05 eV on a centre and 1 point on a share nine times in ten, but another choice of orbitals often changes a share by 10 to 60% of itself, and typically moves a centre by 0.1 eV, or by 0.3 for an early metal's d and 0.7 for a metal's p."}, "notes": ["Our DFT code projects the states on free atoms' orbitals, made orthogonal by Löwdin's method, and our own script averages over energy, so counts and shares are approximate.", "A shell's centre is the mean energy of the middle 80% of its filled states, over all its element's atoms, and its marks are the means around their 10% and 90% points. Its count includes its share of the bonds, so a formally empty shell has one too.", "Energies are from the Fermi level, and states are counted down to −12 eV, or −17 for Sc 3d, Zr 4d and Si 3p. A shell may have gaps between its marks, so its centre is a mean and needn't be a level. Weight in a distant band can pull a mark far out, and the centre too.", "Densities of states are of both spins, and are converged to about 5%, except beside narrow peaks and in dips. Those at the Fermi level are averaged over about 0.1 eV, so beside a steep edge they take in its tail.", "The rest of the states lies in shells that aren't named, such as most elements' outer s, or in no orbital, as between the atoms. Most metals' empty p shells aren't projected on, so their neighbours' counts and shares take in part of that weight.", "The d shell of Sc is wide enough to take in part of the neighbours' states, so its weight in the filled states and at the Fermi level can be too high."], "values": {"filled_shells": {"Sc 3d": {"electrons_per_atom": 1.9, "centre_eV": -2.19, "lower_mark_eV": -6.4, "upper_mark_eV": -0.3}, "Zr 4d": {"electrons_per_atom": 3.2, "centre_eV": -1.89, "lower_mark_eV": -5.7, "upper_mark_eV": -0.3}, "Ni 3d": {"electrons_per_atom": 8.9, "centre_eV": -2.35, "lower_mark_eV": -3.7, "upper_mark_eV": -1.0}, "Si 3p": {"electrons_per_atom": 3.1, "centre_eV": -3.25, "lower_mark_eV": -6.2, "upper_mark_eV": -1.0}}, "states_at_the_fermi_level_per_eV_per_atom": 0.43, "mean_states_per_eV_per_atom_in_ranges_from_the_fermi_level": {"−1.5 to 0 eV": 0.68, "−0.3 to 0 eV": 0.56, "0 to 0.3 eV": 0.35, "0 to 1.5 eV": 0.41}, "shares_at_the_fermi_level_percent": {"Zr 4d": 29, "Ni 3d": 24, "Sc 3d": 22, "Si 3p": 18, "the rest": 7}, "states_at_the_fermi_level_per_eV_per_atom_of_its_element": {"Sc 3d": 0.47, "Zr 4d": 0.64, "Ni 3d": 0.52, "Si 3p": 0.2}}, "structure": {"cell": {"a": 9.735, "b": 3.938, "c": 9.436, "beta": 117.95}, "sites": [["Sc", "4i", -0.0001, 0, 0.1737], ["Zr", "4i", 0.186, 0, 0.6001], ["Ni", "4i", 0.2776, 0, 0.1418], ["Si", "4i", 0.3541, 0, 0.9341], ["Si", "4i", 0.4841, 0, 0.6215]], "relaxed_in": "r²SCAN", "starting_structure": "a calculated one from the Open Quantum Materials Database"}, "ground_state": {"method": "r²SCAN", "program": "our DFT code", "energy_above_hull_meV_per_atom": 0, "magnetic_order": "none"}, "notes_on_the_results": {"notes": ["Within 1.5 eV of the Fermi level the density of states, per eV and atom and averaged over about 0.1 eV, is highest (0.90) at −0.35 eV. Within 1.5 eV of the Fermi level it is lowest (0.26) at +1.40 eV."]}, "run_times": {"this_property": ["Our DFT code, r²SCAN single point with density of states (10 atoms, 10×10×10 k-mesh, 19×19×19 k-mesh for the density of states): 94 s on 16 vCPUs (AMD EPYC)."]}}